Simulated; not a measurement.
{"formula": "Sc3Pd12Cu", "space_group": "P4/mmm", "property": "orbital make-up of the electronic states", "method": {"name": "r²SCAN, with Löwdin's projections of the states", "program": "our DFT code", "known_error": "In our tests on 61 crystals, our DFT code and VASP agreed within 0.05 eV on a centre and 1 point on a share nine times in ten, but another choice of orbitals often changes a share by 10 to 60% of itself, and typically moves a centre by 0.1 eV, or by 0.3 for an early metal's d and 0.7 for a metal's p."}, "notes": ["Our DFT code projects the states on free atoms' orbitals, made orthogonal by Löwdin's method, and our own script averages over energy, so counts and shares are approximate.", "A shell's centre is the mean energy of the middle 80% of its filled states, over all its element's atoms, and its marks are the means around their 10% and 90% points. Its count includes its share of the bonds, so a formally empty shell has one too.", "Energies are from the Fermi level, and states are counted down to −12 eV, or −17 for Sc 3d. A shell may have gaps between its marks, so its centre is a mean and needn't be a level. Weight in a distant band can pull a mark far out, and the centre too.", "Densities of states are of both spins, and are converged to about 5%, except beside narrow peaks and in dips. Those at the Fermi level are averaged over about 0.1 eV, so beside a steep edge they take in its tail.", "The rest of the states lies in shells that aren't named, such as most elements' outer s, or in no orbital, as between the atoms. Most metals' empty p shells aren't projected on, so their neighbours' counts and shares take in part of that weight.", "The d shell of Sc is wide enough to take in part of the neighbours' states, so its weight in the filled states and at the Fermi level can be too high."], "values": {"filled_shells": {"Sc 3d": {"electrons_per_atom": 1.7, "centre_eV": -2.68, "lower_mark_eV": -4.6, "upper_mark_eV": -0.5}, "Pd 4d": {"electrons_per_atom": 9.3, "centre_eV": -2.74, "lower_mark_eV": -4.5, "upper_mark_eV": -0.9}, "Cu 3d": {"electrons_per_atom": 9.8, "centre_eV": -2.12, "lower_mark_eV": -3.7, "upper_mark_eV": -1.0}}, "states_at_the_fermi_level_per_eV_per_atom": 0.82, "mean_states_per_eV_per_atom_in_ranges_from_the_fermi_level": {"−1.5 to 0 eV": 1.21, "−0.3 to 0 eV": 0.91, "0 to 0.3 eV": 0.55, "0 to 1.5 eV": 0.24}, "shares_at_the_fermi_level_percent": {"Pd 4d": 65, "Sc 3d": 11, "Cu 3d": 3, "the rest": 20}, "states_at_the_fermi_level_per_eV_per_atom_of_its_element": {"Sc 3d": 0.5, "Pd 4d": 0.72, "Cu 3d": 0.4}}, "structure": {"cell": {"a": 3.949, "c": 15.723}, "sites": [["Sc", "1a", 0, 0, 0], ["Sc", "2g", 0, 0, 0.2546], ["Pd", "1c", 0.5, 0.5, 0], ["Pd", "1d", 0.5, 0.5, 0.5], ["Pd", "2h", 0.5, 0.5, 0.2539], ["Pd", "4i", 0, 0.5, 0.1271], ["Pd", "4i", 0, 0.5, 0.3807], ["Cu", "1b", 0, 0, 0.5]], "relaxed_in": "r²SCAN", "starting_structure": "a calculated one from the Alexandria database"}, "ground_state": {"method": "r²SCAN", "program": "our DFT code", "energy_above_hull_meV_per_atom": 19, "magnetic_order": "none"}, "notes_on_the_results": {"notes": ["Within 1.5 eV of the Fermi level the density of states, per eV and atom and averaged over about 0.1 eV, is highest (1.92) at the lower end of that range. Within 1.5 eV of the Fermi level it is lowest (0.094) at +1.35 eV."]}, "run_times": {"this_property": ["Our DFT code, r²SCAN single point with density of states (16 atoms, 243 k-points, 1,445-point k-mesh for the density of states): 31 s on 16 vCPUs (Intel Xeon)."]}}